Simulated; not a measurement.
{"formula": "EuMnO3", "space_group": "Pnma", "property": "relaxed structure and ground state", "method": {"name": "B3LYP", "program": "dft", "in_general": "The crystal is relaxed with density functional theory in a plane-wave PAW code, using B3LYP, a hybrid functional that was fitted to molecules, with a fifth of exact exchange, with spin. DFT starts from a learned potential's guess (PET-MAD or PET-OMat) where that lies near the starting structure, and from the starting structure too where the guess goes far. A few collinear magnetic orders are tried wherever a moment survives, and the relaxation keeps the starting symmetry unless such an order lowers it. All this is at 0 K, for perfectly ordered crystals, without zero-point energy, spin–orbit coupling, a Hubbard U or long-range dispersion forces. Here r²SCAN relaxes each crystal first and searches its magnetic orders. B3LYP then relaxes it again on a coarser k-mesh, and its energy is corrected to the usual mesh by the change that r²SCAN shows between the two. In HSE06, where we tested it, that leaves an error of about 2 meV per atom in an insulator, and up to 20 in a metal. Where both functionals give a crystal no moments and a gap of over 0.15 eV, and r²SCAN shows that the coarser mesh displaces its structure, that is corrected in the same way."}, "notes": ["Eu's 4f electrons are in the valence. Functionals often place such levels poorly, and we haven't tested B3LYP on them."], "caution": "Some of these results are doubtful; see the notes after them.", "structure": {"cell": {"a": 6.006, "b": 7.434, "c": 5.428}, "sites": [["Eu", "4c", 0.0787, 0.25, 0.4917], ["Mn", "4a", 0, 0, 0], ["O", "4c", 0.4636, 0.25, 0.6019], ["O", "8d", 0.1643, 0.5469, 0.7069]], "relaxed_in": "B3LYP", "starting_structure": "a measured one from the Crystallography Open Database", "before_relaxation": {"space_group": "Pnma", "cell": {"a": 5.866, "b": 7.448, "c": 5.34}, "sites": [["Eu", "4c", 0.0759, 0.25, 0.4841], ["Mn", "4a", 0, 0, 0], ["O", "4c", 0.47, 0.25, 0.6], ["O", "8d", 0.1746, 0.5487, 0.7065]]}}, "values": {"volume_Å3_per_atom": 12.12, "density_g_per_cm3": 6.99, "formation_energy_eV_per_atom": -2.635, "band_gap_eV": 1.79, "least_direct_gap_eV": 2.61, "magnetic_order": "ferrimagnetic", "net_spin_moment_μB_per_formula_unit": 2.0, "largest_atomic_spin_moment_μB": 5.89}, "measured": ["Measured at an unlisted temperature: a = 5.866 Å, b = 7.448 Å and c = 5.340 Å (Mori et al., Materials Letters 54, 238, 2002; COD 1531803). The relaxed volume is 3.9% larger. In the measured cell, the relaxed fractional coordinates put every atom within 0.07 Å of its measured place."], "notes_on_the_results": {"notes": ["Relaxed EuMnO₃: space group Pnma, 20 atoms in the primitive cell, 12.12 Å³ per atom, 6.99 g/cm³", "Neighbours: Eu has 8 O at 2.31 to 2.66 Å [1 more O at 3.30 Å]. Mn has 6 O (2 at 1.90, 2 at 1.95 and 2 at 2.33 Å) [MnO₆ octahedron, uneven bonds, angles 85 to 95°]. O1 has 2 Mn at 1.95 Å (145° apart) and 2 Eu at 2.31 and 2.39 Å. O2 has 2 Mn at 1.90 and 2.33 Å and 3 Eu (1 at 2.36, 1 at 2.55 and 1 at 2.66 Å). The shortest Eu–Mn distance is 3.14 Å, Mn–Mn 3.72 Å and Eu–Eu 3.84 Å.", "DFT ends in this structure both from the starting structure and from a learned potential's guess. Those two relaxations were in r²SCAN, from whose result B3LYP went on.", "Formation energy: −2.635 eV per atom, from distorted bcc Eu (space group Cmme, antiferromagnetic in the lowest state that our search found in B3LYP), antiferromagnetic δ-Mn (space group Im-3m, not its usual form) and O₂ molecules.", "A moment of about 6 μB marks Eu as trivalent, or nearly so. The real trivalent ion has no moment in its ground state, since its orbital moment, which is left out here, cancels its spin. Functionals also tend to put its one empty majority-spin 4f level too low, which can make a gap far too narrow.", "Magnetism: ferrimagnetic, with a net moment of 2.00 μB per formula unit (μ₀M = 0.385 T). Spins are opposed in all of the Eu–Mn pairs at 3.14 Å and in all at 3.29 Å. The pairs of Mn spins that O bridges at over 140° are Mn–O–Mn at 3.72 Å (145°) and 4.05 Å (145°). The moments within atomic spheres, whose radii are about 0.4 of each atom's shortest bond and so grow with it, are Eu 5.89, Mn −3.26, O1 −0.05, O2 −0.09 μB. r²SCAN searched the magnetic orders from 43 collinear starts. B3LYP ran two states with opposed spins, and at least the lowest was then relaxed in it, as were parallel spins. In B3LYP it lies 11.5 meV per Eu or Mn atom below them. r²SCAN ranked the orders without a gap, which changes the couplings, so an order that wasn't tried in B3LYP may lie lower. In r²SCAN itself, the best order with opposed spins lies 4.2 meV per Eu or Mn atom below parallel spins.", "B3LYP began from r²SCAN's result, and ran on a coarser k-mesh. r²SCAN makes this crystal a metal, unlike B3LYP, so it can't correct the energy for that mesh, which may leave it off by a few meV per atom.", "r²SCAN had relaxed the crystal to 11.24 Å³ per atom.", "The first relaxation, in r²SCAN, ended with no gap, so B3LYP was also started from the starting structure. That start ended within 4 meV per atom of the first, which is too near to rank them on these k-meshes. The first one's result is given.", "Band gap (B3LYP): 1.79 eV, from the top of the valence bands at a point near k = (0, 0, 0.11) in the minority spin to the bottom of the conduction bands at a point near k = (0.41, 0, 0.32) in the other. The least direct gap within one spin is 2.61 eV, at a point near k = (0, 0, 0.11). Here k is in the reciprocal axes of the conventional cell. On this structure r²SCAN has no gap."], "on_the_method": {"caveats": ["A moment of about 6 μB marks Eu as trivalent, or nearly so. The real trivalent ion has no moment in its ground state, since its orbital moment, which is left out here, cancels its spin. Functionals also tend to put its one empty majority-spin 4f level too low, which can make a gap far too narrow."]}}, "run_times": {"this_calculation": ["r²SCAN single point, 21 runs (20 atoms, spin-polarised): from 16 s (72 k-points, light settings) to 75 s (54 k-points) on 4 vCPUs, summing to 12 min.", "r²SCAN single point, 77 runs (spin-polarised): from 8 s (20 atoms, 72 k-points, light settings) to 2.4 min (20 atoms, 392 k-points) on 16 vCPUs, summing to 32 min.", "r²SCAN relaxation, 12 runs (20 atoms, spin-polarised): from 24 s (72 k-points, 4 steps) to 5.8 min (392 k-points, 6 steps) on 16 vCPUs, summing to 22 min.", "r²SCAN single point, 7 runs (spin-polarised, light settings): from 3.6 min (20 atoms, 90 k-points) to 13 min (40 atoms, 48 k-points) on 16 vCPUs, summing to 53 min.", "r²SCAN+U single point, 26 runs (20 atoms, spin-polarised): from 17 s (36 k-points) to 93 s (96 k-points, light settings) on 4 vCPUs, summing to 14 min.", "r²SCAN+U single point, 44 runs (spin-polarised): from 8 s to 1.7 min (both of those: 20 atoms, 72 k-points, light settings) on 16 vCPUs, summing to 18 min.", "r²SCAN+U search for the lowest filling of the orbitals, 4 runs (20 atoms, 18 k-points, spin-polarised, light settings): 50 s to 5.1 min each on 4 vCPUs, summing to 12 min.", "r²SCAN+U single point, 4 runs (20 atoms, 90 k-points, spin-polarised, light settings): 55 s to 2.5 min each on 16 vCPUs (AMD EPYC), summing to 6.6 min.", "B3LYP single point, 7 runs (20 atoms, spin-polarised): from 3.8 min (54 k-points) to 30 min (64 k-points) on 16 vCPUs, summing to 1.7 h.", "PBEsol+U single point, 18 runs (20 atoms, spin-polarised): from 9 s to 24 s (both of those: 18 k-points) on 4 vCPUs, summing to 5.1 min.", "PBEsol+U search for the lowest filling of the orbitals, 5 runs (20 atoms, spin-polarised, light settings): from 2.7 min to 3.6 min (both of those: 18 k-points) on 4 vCPUs, summing to 16 min.", "B3LYP relaxation, 7 runs (20 atoms, spin-polarised): from 1.8 min (54 k-points, 2 steps) to 21 min (64 k-points, 13 steps) on 16 vCPUs, summing to 59 min.", "B3LYP relaxation, 2 runs (20 atoms, spin-polarised): 6.3 min (54 k-points, 2 steps) and 2.7 h (64 k-points, 14 steps) on 16 vCPUs.", "B3LYP single point, 4 runs (20 atoms, spin-polarised): from 74 s to 3.5 min (both of those: 64 k-points) on 16 vCPUs, summing to 9.1 min.", "r²SCAN single point with band energies, 2 runs (20 atoms, 360 k-points, spin-polarised): 18 s (bands at 14 k-points) and 65 s (bands at 180 k-points) on 16 vCPUs (AMD EPYC).", "B3LYP single point with band energies (20 atoms, 64 k-points, bands at 3 k-points, spin-polarised): 1.9 min on 16 vCPUs (AMD EPYC).", "Together these used 129 vCPU-hours."]}}